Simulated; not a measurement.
{"formula": "Ti6Pd7Al16", "space_group": "Fm-3m", "property": "relaxed structure and formation energy", "method": {"name": "r²SCAN", "program": "dft", "known_error": "On alloys and other crystals with few anions or none in our tests, it missed measured formation enthalpies by 0.05 eV per atom and volumes by 1.5% on average. Its competing phases and elements may have used one too. Put on one zero, their energies agreed within 0.13 meV per atom in nine of ten, but about one magnetic run in fifty ended in another state."}, "notes": ["A learned potential took the relaxation's first steps, and DFT finished it. No distortion of lower symmetry was looked for, except any that an order of spins or orbitals brings, so the crystal may be unstable against one.", "The hull is built from a list of measured and predicted phases of these elements, in the same method. Most of those were relaxed by a learned potential and then loosely by DFT, which in a few left the potential's cell as it was.", "In our tests the cohesive energies of 22 transition metals missed by 0.4 eV per atom on average, and a compound carries its elements' errors in proportion.", "The states at the Fermi level are averaged over about 0.1 eV.", "A label such as Pd1 counts that element's sites, in the structure's order.", "Our list of phases has no other structure of this formula, so none was compared."], "structure": {"cell": {"a": 12.151}, "sites": [["Ti", "24e", 0.3252, 0, 0], ["Pd", "4a", 0, 0, 0], ["Pd", "24d", 0, 0.25, 0.25], ["Al", "32f", 0.1203, 0.1203, 0.1203], ["Al", "32f", 0.338, 0.338, 0.338]], "relaxed_in": "r²SCAN", "before_relaxation": {"source": "a calculated one from the Materials Project", "space_group": "Fm-3m", "cell": {"a": 12.212}, "sites": [["Ti", "24e", 0.3277, 0, 0], ["Pd", "4a", 0, 0, 0], ["Pd", "24d", 0, 0.25, 0.25], ["Al", "32f", 0.1205, 0.1205, 0.1205], ["Al", "32f", 0.3402, 0.3402, 0.3402]]}}, "values": {"formation_energy_eV_per_atom": -0.675, "energy_above_hull_meV_per_atom": 16, "cohesive_energy_eV_per_atom": 4.62, "band_gap_eV": 0.0, "states_at_fermi_level_per_eV_per_atom": 0.27, "unenhanced_sommerfeld_coefficient_mJ_per_K2_per_mol_of_atoms": 0.65, "density_g_per_cm3": 5.42, "volume_Å3_per_atom": 15.47, "magnetic_order": "none", "dimensions_of_bonding": 3, "is_polar": false, "nearest_neighbours_Å": {"Pd–Al": 2.48, "Ti–Al": 2.79}, "neighbours": {"Ti": "8 Al (4 at 2.79 and 4 at 3.24 Å), 4 Ti at 3.00 Å and 4 Pd at 3.17 Å", "Pd1": "8 Al at 2.53 Å [cube]", "Pd2": "8 Al (4 at 2.48 and 4 at 2.67 Å) and 4 Ti at 3.17 Å [icosahedron]", "Al1": "4 Pd (1 at 2.53 and 3 at 2.67 Å), 6 Al (3 at 2.74 and 3 at 2.92 Å) and 3 Ti at 3.24 Å", "Al2": "3 Pd at 2.48 Å, 6 Al (3 at 2.74 and 3 at 3.02 Å) and 3 Ti at 2.79 Å [icosahedron]"}, "lowest_mixture_of_other_formulas": [{"formula": "PdAl", "space_group": "P2_13", "share_of_atoms": 0.379, "formation_energy_eV_per_atom": -0.926, "structure_is_from": "the Materials Project"}, {"formula": "TiAl2", "space_group": "I4_1/amd", "share_of_atoms": 0.31, "formation_energy_eV_per_atom": -0.471, "structure_is_from": "the Materials Project"}, {"formula": "Ti2PdAl3", "space_group": "P6_3/mmc", "share_of_atoms": 0.31, "formation_energy_eV_per_atom": -0.625, "structure_is_by_analogy": true}], "energy_above_that_mixture_meV_per_atom": 16}, "notes_on_the_results": {"notes": ["The formation energy is relative to ω-Ti (lower in r²SCAN than its usual form), fcc Pd (ferromagnetic in r²SCAN, unlike the real metal; the moments lower it by about 10 meV per atom) and fcc Al.", "The relaxed crystal is itself among the listed phases, one from the Materials Project, and the Materials Project or the COD lists a sample in its space group.", "No lower state came from starting with parallel or opposed spins."]}, "run_times": {"relaxation_and_ground_state": ["The learned potential PET-MAD, first guess at the structure, which DFT may not use (29 atoms): 13 s on 4 vCPUs (Intel Xeon).", "r²SCAN single point, 5 runs (29 atoms): from 10 s (4×4×4 k-mesh, light settings) to 19 s (4×4×4 k-mesh, spin-polarised, light settings) on 4 vCPUs (AMD EPYC), summing to 83 s.", "r²SCAN single point, 6 runs: from 9 s (29 atoms, 6×6×6 k-mesh) to 49 s (58 atoms, 32 k-points, spin-polarised, light settings) on 16 vCPUs (AMD EPYC), summing to 2.5 min.", "r²SCAN relaxation (29 atoms, 5×5×5 k-mesh, 4 steps): 9 s on 16 vCPUs (AMD EPYC).", "r²SCAN single point with band energies (29 atoms, 5×5×5 k-mesh, bands at 29 k-points): 11 s on 16 vCPUs (AMD EPYC).", "Together these used 52 vCPU-minutes."]}}